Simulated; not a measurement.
{"formula": "Ag3Zn7Al", "space_group": "P3m1", "property": "plasma frequency and Fermi velocity", "method": {"name": "r²SCAN", "program": "The DFT code and BoltzTraP2 26.3.1", "known_error": "In our tests on 28 metals, its plasma frequencies missed the measured ones by 13% in the median and were mostly too high, most of all in the magnets Fe and FeSn, at 1.7 and 2.6 times the measured."}, "notes": ["BoltzTraP2 interpolated the bands from 885 irreducible k-points. The sums over the Fermi surface are at 300 K, without spin–orbit coupling. The plasma frequency is Drude's, unscreened. All electrons are taken to have one mean free path λ, which isn't calculated. Correlations that make electrons heavier are left out."], "structure": {"cell": {"a": 5.521, "c": 6.668}, "sites": [["Ag", "3d", 0.1666, 0.8334, 0], ["Zn", "1a", 0, 0, 0.3335], ["Zn", "3d", 0.5025, 0.4975, 0.333], ["Zn", "3d", 0.8315, 0.1685, 0.6638], ["Al", "1b", "1/3", "2/3", 0.6697]], "relaxed_in": "r²SCAN", "starting_structure": "a calculated one from the Alexandria database"}, "values": {"plasma_frequency_eV": 6.7, "rms_fermi_velocity_1e5_m_per_s": 10.1, "resistivity_times_mean_free_path_1e-16_ohm_m2": 11.9, "lowest_plasma_frequency_eV": 6.47, "highest_plasma_frequency_eV": 6.8, "resistivity_times_mean_free_path_along_best_axis_1e-16_ohm_m2": 11.7, "resistivity_times_mean_free_path_along_worst_axis_1e-16_ohm_m2": 12.4}, "ground_state": {"method": "r²SCAN", "program": "dft", "energy_above_hull_meV_per_atom": 84, "magnetic_order": "none"}, "notes_on_the_results": {"notes": ["The plasma frequency is 6.80 eV in the ab plane and 6.47 along c, with a root mean square of 6.70. On their own k-mesh, these sums have 0.27 states per eV and atom at the Fermi level.", "The resistivity times λ is 11.7 × 10⁻¹⁶ Ω m² in the ab plane and 12.4 along c, with a harmonic mean of 11.9."]}, "run_times": {"this_property": ["r²SCAN single point with band energies (11 atoms, 288 k-points, bands at 60 k-points): 32 s on 4 vCPUs (AMD EPYC).", "r²SCAN single point with band energies, 6 runs (11 atoms, 288 k-points): from 16 s (bands at 131 k-points) to 33 s (bands at 885 k-points) on 16 vCPUs (AMD EPYC), summing to 2.4 min.", "BoltzTraP2, band interpolation and Boltzmann transport, 4 runs (11 atoms, 7 bands): from 17 s (60 irreducible k-points) to 24 s (394 irreducible k-points) on 4 vCPUs (Intel Xeon), summing to 78 s.", "Together these used 45 vCPU-minutes."]}}